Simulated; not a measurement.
{"formula": "Pr6RuBr10", "space_group": "P-1", "property": "refractive index and optical absorption", "method": {"name": "r²SCAN+rVV10 by independent particles, moved to HSE06's gap, without excitons, local fields, phonons or spin–orbit coupling", "program": "our DFT code", "known_error": "We have no test on magnets or with 4f electrons held in the core, and in our tests on 54 other crystals with direct gaps over 1.2 eV, it missed the refractive index measured below the gap by 3% on average."}, "notes": ["In a magnet one shift for all transitions is crude, and those within an ion's own shell, which colour many such crystals, are missing. The 4f electrons of Pr are held in the core, so every transition from or to them is missing, and the real crystal can absorb light below these onsets.", "The onsets share the error of HSE06's gap. We have no test on such magnets, and in our tests on 44 magnetic insulators of 3d metals HSE06 missed the measured gap by 0.7 eV on average.", "The remaining notes are on the crystal's structure and ground state.", "Pr is calculated as trivalent, with its 4f electrons held in the core, so their moment and levels are left out. Its PAW file is pslibrary's, regenerated with an added f projector that was set by agreement with VASP.", "r²SCAN+rVV10 can choose the wrong magnetic order, or give one to a crystal that really has none."], "caution": "Some of these results are doubtful; see the notes after them.", "values": {"refractive_index_at_long_wavelengths": 2.64, "electronic_permittivity": 6.99, "refractive_index_at_589_nm": 2.52, "refractive_index_at_589_nm_by_polarisation": {"at 9° from a": 2.13, "at 22° from b": 2.65, "at 37° from c": 2.78}, "birefringence_at_long_wavelengths": 0.248, "birefringence_at_589_nm": 0.651, "abbe_number": null, "onset_of_direct_absorption_at_1_per_μm_eV": 0.74, "onset_above_band_gap_eV": 0.08, "onset_of_direct_absorption_at_10_per_μm_eV": 1.93, "direct_absorption_at_589_nm_per_μm": 11, "efficiency_of_an_ideal_solar_cell_0.5_μm_thick_by_direct_absorption_percent": 19.7}, "structure": {"cell": {"a": 7.627, "b": 9.436, "c": 9.352, "alpha": 110.23, "beta": 97.63, "gamma": 107.48}, "sites": [["Pr", "2i", 0.0188, 0.6935, 0.8986], ["Pr", "2i", 0.1234, 0.0423, 0.7508], ["Pr", "2i", 0.3873, 0.1553, 0.1992], ["Ru", "1a", 0, 0, 0], ["Br", "2i", 0.0976, 0.3706, 0.8267], ["Br", "2i", 0.1785, 0.7224, 0.6273], ["Br", "2i", 0.2715, 0.0783, 0.462], ["Br", "2i", 0.3831, 0.4813, 0.2856], ["Br", "2i", 0.4472, 0.8223, 0.082]], "relaxed_in": "r²SCAN+rVV10", "starting_structure": "a calculated one from the Materials Project"}, "ground_state": {"method": "r²SCAN+rVV10", "program": "our DFT code", "energy_above_hull_meV_per_atom": 0, "magnetic_order_without_4f_moments": "antiferromagnetic"}, "notes_on_the_results": {"notes": ["Every transition is moved up by 0.33 eV, which makes the least direct gap 0.67 eV, as in HSE06. That is also its band gap, to within 0.02 eV.", "The transition across r²SCAN+rVV10's least direct gap is forbidden or nearly so: its Kane energy 2|p|²/m is under 0.01 eV. No transition at that point up to 3.0 eV higher has a mean Kane energy of 1 eV.", "Some polarisation reaches 1 per μm at 0.71 eV, and at 0.90 eV all of them do, a spread of 0.19 eV. The first polarisation lies at 3° from c and the last at 54° from a, 66° apart.", "Up to 8 eV, the mean ε₂, smoothed, has 6 peaks, of which the lowest in energy and the most prominent are 3.0 at 0.9 eV, 3.8 at 2.3 eV, 5.7 at 4.8 eV and 5.3 at 7.4 eV.", "Light of 589 nm lies above the direct gap, so the index there is the real part of a complex one, which we haven't tested and which can change fast with the wavelength. The mean index doesn't rise from 656 nm to 486, where it is 2.69 and 2.30, so it has no Abbe number.", "The mean indices, the absorption, its onsets and the efficiency are from n and k averaged over the three principal polarisations, whose permittivities are the eigenvalues of the complex tensor. The electronic permittivity is the mean of those eigenvalues in the static limit, and so needn't be the mean index squared. At 589 nm the three polarisations have indices of 2.15, 2.67 and 2.74, and coefficients 4πk/λ of 16, 6.4 and 10 per μm. The principal polarisations aren't all linear here, so their indices differ from those of linear ones, which give the birefringence. The onsets that are given for single polarisations are for linear ones, which needn't be these. Where the polarisations differ much, a real film or powder can be far from their mean, depending on its grains' size and orientation.", "Sunlight (AM1.5G) offers 61.1 mA/cm² above the band gap of 0.66 eV, of which a film 500 nm thick on a mirror, with no reflection at its front, absorbs 55.4. With only the radiative loss of a perfect absorber with that gap, a film's efficiency would be 19.7%.", "Where absorption is strong near so narrow a direct gap, a small error in that gap changes the index greatly, even at long wavelengths. So the index, the permittivity and any birefringence may be far off.", "The remaining notes are on the crystal's structure and ground state.", "In r²SCAN+rVV10, a gap as narrow as this crystal's is often half the real one, or less."]}, "run_times": {"this_property": ["Our DFT code, HSE06 single point with band energies, 2 runs (34 atoms, 4 k-points, bands at 6 k-points, spin-polarised): 16 to 37 min each on 32 vCPUs (AMD EPYC).", "Our DFT code, PBEsol+U single point, 4 runs (34 atoms, 4 k-points, spin-polarised): 46 to 54 s each on 4 vCPUs (AMD EPYC), summing to 3.3 min.", "Our DFT code, PBEsol+U search for the lowest filling of the orbitals (34 atoms, 4 k-points, spin-polarised, light settings): 33 s on 4 vCPUs (AMD EPYC).", "Our DFT code, r²SCAN+rVV10 single point with independent-particle optics (34 atoms, 48 k-points, 268 empty bands, spin-polarised): 1.8 h on 32 vCPUs (AMD EPYC).", "Our DFT code, r²SCAN+rVV10 single point with independent-particle optics (34 atoms, 48 k-points, 1 k-point for the optics, 115 empty bands, spin-polarised): 3.3 min on 16 vCPUs (AMD EPYC).", "Together these used 88 vCPU-hours."]}}